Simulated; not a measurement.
{"formula": "Ni3Pt2", "space_group": "P-1", "property": "band gap", "method": {"name": "HSE06, without phonons or spin–orbit coupling", "program": "dft", "known_error": "In our tests HSE06 closed several narrow gaps, of up to 0.3 eV, and an optical one of 0.75 eV. A zero can also be false where the real crystal has a lower symmetry."}, "notes": ["The remaining notes are on the crystal's structure and ground state.", "r²SCAN can give a metal moments that are too large, or that the real one lacks, and can choose the wrong order."], "values": {"band_gap_eV": 0.0}, "structure": {"cell": {"a": 4.533, "b": 5.306, "c": 5.814, "alpha": 103.12, "beta": 96.97, "gamma": 107.3}, "sites": [["Ni", "2i", 0.1039, 0.4534, 0.2135], ["Ni", "2i", 0.2972, 0.8349, 0.5958], ["Ni", "2i", 0.3041, 0.3597, 0.5976], ["Pt", "2i", 0.1014, 0.9562, 0.2239], ["Pt", "2i", 0.4862, 0.7415, 0.9961]], "relaxed_in": "r²SCAN", "starting_structure": "a calculated one from the Alexandria database"}, "ground_state": {"method": "r²SCAN", "program": "dft", "energy_above_hull_meV_per_atom": 39, "band_gap_eV": 0.0, "band_gap_with_spin_orbit_eV": 0.0, "magnetic_order": "ferromagnetic"}, "notes_on_the_results": {"notes": ["Neither spin has a gap at the Fermi level in HSE06."]}, "run_times": {"this_property": ["HSE06 single point with band energies (10 atoms, 120 k-points, bands at 16 k-points, spin-polarised): 15 min on 16 vCPUs (AMD EPYC).", "HSE06 single point, with its SCF unconverged, 2 runs (10 atoms, 120 k-points, spin-polarised): 4.2 to 4.7 min each on 16 vCPUs (AMD EPYC).", "Together these used 6.3 vCPU-hours."]}}